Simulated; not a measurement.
{"formula": "Ca3Rh4Sn13", "space_group": "Pm-3n", "property": "orbital make-up of the electronic states", "method": {"name": "r²SCAN, with Löwdin's projections of the states", "program": "our DFT code", "known_error": "In our tests on 61 crystals, our DFT code and VASP agreed within 0.05 eV on a centre and 1 point on a share nine times in ten, but another choice of orbitals often changes a share by 10 to 60% of itself, and typically moves a centre by 0.1 eV, or by 0.3 for an early metal's d and 0.7 for a metal's p."}, "notes": ["Our DFT code projects the states on free atoms' orbitals, made orthogonal by Löwdin's method, and our own script averages over energy, so counts and shares are approximate.", "A shell's centre is the mean energy of the middle 80% of its filled states, over all its element's atoms, and its marks are the means around their 10% and 90% points. Its count includes its share of the bonds, so a formally empty shell has one too.", "Energies are from the Fermi level, and states are counted down to −12 eV, or −17 for Sn 5s and Sn 5p. A shell may have gaps between its marks, so its centre is a mean and needn't be a level. Weight in a distant band can pull a mark far out, and the centre too.", "Densities of states are of both spins, and are converged to about 5%, except beside narrow peaks and in dips. Those at the Fermi level are averaged over about 0.1 eV, so beside a steep edge they take in its tail.", "The rest of the states lies in shells that aren't named, such as most elements' outer s, or in no orbital, as between the atoms. Most metals' empty p shells aren't projected on, so their neighbours' counts and shares take in part of that weight.", "The empty d shell of Ca is projected on for the shares, and not for the counts.", "The d shell of Ca is wide enough to take in part of the neighbours' states, so its weight at the Fermi level can be too high.", "These states are calculated without spin–orbit coupling, which would split Sn 5p."], "values": {"filled_shells": {"Rh 4d": {"electrons_per_atom": 8.5, "centre_eV": -2.82, "lower_mark_eV": -4.5, "upper_mark_eV": -1.4}, "Sn 5s": {"electrons_per_atom": 1.5, "centre_eV": -7.22, "lower_mark_eV": -9.9, "upper_mark_eV": -2.4}, "Sn 5p": {"electrons_per_atom": 2.6, "centre_eV": -3.12, "lower_mark_eV": -7.6, "upper_mark_eV": -0.7}}, "states_at_the_fermi_level_per_eV_per_atom": 0.48, "mean_states_per_eV_per_atom_in_ranges_from_the_fermi_level": {"−1.5 to 0 eV": 0.51, "−0.3 to 0 eV": 0.31, "0 to 0.3 eV": 0.45, "0 to 1.5 eV": 0.36}, "shares_at_the_fermi_level_percent": {"Sn 5p": 61, "Rh 4d": 13, "Sn 5s": 11, "Ca 3d": 9, "the rest": 6}, "states_at_the_fermi_level_per_eV_per_atom_of_its_element": {"Ca 3d": 0.28, "Rh 4d": 0.31, "Sn 5s": 0.082, "Sn 5p": 0.45}}, "structure": {"cell": {"a": 9.75}, "sites": [["Ca", "6c", 0.25, 0, 0.5], ["Rh", "8e", 0.25, 0.25, 0.25], ["Sn", "2a", 0, 0, 0], ["Sn", "24k", 0, 0.1536, 0.3042]], "relaxed_in": "r²SCAN", "starting_structure": "a calculated one from the Materials Project"}, "ground_state": {"method": "r²SCAN", "program": "our DFT code", "energy_above_hull_meV_per_atom": 0, "magnetic_order": "none"}, "notes_on_the_results": {"notes": ["Within 1.5 eV of the Fermi level the density of states, per eV and atom and averaged over about 0.1 eV, is highest (0.90) at −1.45 eV. Within 1.5 eV of the Fermi level it is lowest (0.24) at +1.25 eV."]}, "run_times": {"this_property": ["Our DFT code, r²SCAN single point with density of states, 2 runs (40 atoms, 4×4×4 k-mesh, 7×7×7 k-mesh for the density of states): 84 to 85 s each on 16 vCPUs (AMD EPYC).", "Of these, the runs added for the analysis of the shells (methods run: r²SCAN) used 22 vCPU-minutes.", "Of these, the runs added for the analysis of the Fermi level (methods run: r²SCAN) used 23 vCPU-minutes.", "A calculation may also rest on runs that weren't added for it."]}}